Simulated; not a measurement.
{"formula": "La6Sn2CN", "space_group": "Fm-3m", "property": "Bader charges", "method": {"name": "r²SCAN, with Bader's analysis of the density", "program": "our DFT code", "known_error": "In our tests on over 100 crystals, our DFT code's and VASP's mean charges of an element differed by 0.01 e in the median, and by about 0.3 e at most, in perchlorates, where our DFT code's match a calculation with all the electrons."}, "notes": ["A Bader charge is not an oxidation state: in a salt it's usually smaller, and in an alloy it also counts how the atoms share the space.", "Our own script averages the atoms' charges, and gives any maximum of the density on a bond between two like atoms of a non-metal or metalloid to those atoms.", "Electrons between the atoms, as in an electride, count as an atom's unless the density has a maximum there.", "The values leave out spin–orbit coupling."], "structure": {"cell": {"a": 10.33}, "sites": [["La", "24e", 0.2508, 0, 0], ["Sn", "8c", 0.25, 0.25, 0.25], ["C", "4a", 0, 0, 0], ["N", "4b", 0.5, 0.5, 0.5]], "relaxed_in": "r²SCAN", "starting_structure": "a calculated one from the Alexandria database"}, "values": {"mean_charges_e": {"La": 1.32, "Sn": -2.02, "C": -2.05, "N": -1.85}, "mean_basin_volumes_Å3": {"La": 24.8, "Sn": 47.0, "C": 17.6, "N": 15.2}}, "ground_state": {"method": "r²SCAN", "program": "our DFT code", "energy_above_hull_meV_per_atom": 0, "magnetic_order": "none"}, "run_times": {"this_property": ["Our DFT code, r²SCAN single point with Bader charges (10 atoms, 7×7×7 k-mesh): 13 s on 4 vCPUs (AMD EPYC)."]}}